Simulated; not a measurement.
{"material": "amorphous SiO₂/largely crystalline HfO₂ with an oxide layer of 75% Nb and 25% Lu", "family": "dipole layers between amorphous silica and largely crystalline hafnia", "design": {"dopant": "Lu", "codopant": "Nb", "share": 75}, "added_cations_1e14_per_cm2": {"Lu": 1.81, "Nb": 5.44}, "method": "Learned potentials made this structure. NEP89 quenched the two films, and PET-MAD relaxed them, and then, with every mass set to 25 u, melted the middle of the stack at 5000 K, held it at 3200 K for 4.5 ps, cooled it to 1400 K in 9 ps and then to 100 K, and relaxed it. r²SCAN at 500 eV (PAW, Γ point, dipole correction) then relaxed it for up to 12 steps, towards 0.12 eV/Å. Atoms tagged 0 stayed where the potentials put them, and those tagged 2 moved as one body. The undoped stacks' and crystalline oxides' values were calculated beforehand in the DFT code, with the same PAW files. A threshold shift is the vacuum step of a blank, which is the same stack with a layer of HfO₂, less this stack's.", "check_against_measurements": "This method missed its check: for six elements, differences between mean shifts were 0.32 V off, where 0.25 was allowed and predicting no change gives 0.44. That supports a large change's direction, and not its size. The other quantities are unchecked. No measured shift was compared for Lu. No measured shift was compared for Nb.", "limits": "There is no silicon channel, gate metal or fixed charge, and the layer was put at the interface by hand. The potentials have no explicit long-range electrostatics. PET-MAD's energies favour large dipoles more than r²SCAN's do, so it probably exaggerates differences between layers. The slab's free faces can set its gap. The melt's height is fixed by an assumed volume for each oxide, which the added thickness mostly repeats.", "note": "This is one small glass. Its step scatters from glass to glass by 0.6 to 1.2 V, depending on the layer, so only the mean of many is a prediction. A state's shares are as the DFT code divides it among the atoms, and another division would give other shares.", "zero_of_the_shifts": "The blank only adds HfO₂ to HfO₂, which should shift nothing, yet its vacuum step lies 0.26 ± 0.05 V from that of the stack with no layer, for an unknown cause. So the zero of these shifts is unsure by about that much, and those from the blank were mostly more negative than the measured ones. This layer's mean shift is negative from the blank and positive from the stack with no layer, so the calculation doesn't show which way it moves a threshold.", "threshold_shift_of_all_cells_V": {"mean": -0.07, "standard_error": 0.066, "cells": 128, "mean_from_the_stack_with_no_layer": 0.194}, "r2SCAN": {"vacuum_step_hafnia_less_silica_eV": -2.204, "slab_gap_eV": 3.106, "highest_filled_state_shares": {"Si": 0.03, "O": 0.93, "Hf": 0.0, "Lu": 0.04, "Nb": 0.0}, "lowest_empty_state_shares": {"Si": 0.0, "O": 0.31, "Hf": 0.04, "Lu": 0.0, "Nb": 0.65}, "threshold_shift_V": 0.786, "largest_force_left_eV_per_angstrom": 0.27, "dopants": {"Lu": {"effective_coordination_number": 6.01, "oxygen_bond_angstrom": 2.249, "share_of_its_oxygens_on_Si": 0.15, "share_of_its_oxygens_on_Hf": 0.62}, "Nb": {"effective_coordination_number": 4.55, "oxygen_bond_angstrom": 1.9, "share_of_its_oxygens_on_Si": 0.15, "share_of_its_oxygens_on_Hf": 0.54}}, "Si_O_Si_bridges": 43, "oxygens_on_one_Si": 10, "O_O_bonds": 0}, "structure_from_the_learned_potentials": {"cell_angstrom": [10.5, 10.5, 30.0], "elements": "Si O O Si Si Si Si O O Si Si O Si O O O O O O Si O O Si O O O O Si O Si O Si O O O O O O Si O O O Si O Si O Si Si O Si O Si Si O O Si O O O O O O O Si O Si O O O O O O O O O Hf Hf Hf O O O Hf O Hf O Hf O Hf Hf Hf O O O Hf O O Hf Hf O O Hf Hf O O O Hf O O Hf O O Hf O O O O O Hf Hf O O Hf O O Hf O O Hf Hf O O O O O O O O O O O Hf O O O O O Lu O O O O O O O O O Nb O O O Nb Nb Lu O Nb O Nb Nb O O", "tags": "00011000001101010111011001100101111101110100111110001101111001001010101012121222221222212211211211212121112211121121212211221222211121121121112211111111111111111111111111", "positions_angstrom": [[0.76, 0.581, 6.078], [4.452, 4.374, 8.243], [8.65, 3.185, 6.967], [4.24, 1.915, 15.945], [0.66, 4.244, 9.802], [4.683, 7.5, 6.777], [5.706, 1.906, 6.17], [0.191, 9.733, 6.784], [2.17, 0.05, 5.425], [8.631, 1.666, 6.377], [7.133, 6.1, 10.686], [5.85, 5.864, 9.718], [9.533, 9.768, 7.927], [1.887, 7.132, 15.219], [4.379, 6.017, 6.164], [0.674, 3.352, 11.164], [1.183, 1.844, 7.003], [1.459, 0.163, 11.176], [0.949, 2.011, 13.606], [7.753, 0.628, 12.181], [5.341, 3.475, 5.905], [5.723, 10.254, 9.575], [6.508, 3.411, 11.663], [3.704, 10.429, 7.68], [3.813, 7.754, 8.133], [4.106, 10.333, 11.77], [0.803, 5.82, 10.246], [9.352, 4.511, 7.57], [2.787, 3.875, 6.267], [1.592, 2.979, 12.463], [4.206, 8.718, 5.786], [1.572, 2.025, 15.117], [10.252, 10.068, 9.32], [6.116, 3.644, 13.177], [7.689, 0.935, 13.743], [6.985, 6.98, 12.026], [7.197, 1.58, 5.627], [4.821, 8.12, 10.657], [4.675, 4.779, 9.756], [7.546, 4.584, 11.136], [8.646, 0.603, 7.62], [5.141, 3.578, 10.716], [1.56, 3.396, 7.214], [2.054, 3.38, 8.759], [3.68, 7.411, 9.729], [3.094, 2.688, 15.11], [1.14, 7.25, 10.963], [2.965, 0.818, 11.135], [2.234, 8.041, 10.072], [7.62, 7.162, 7.926], [9.89, 1.242, 5.384], [4.726, 0.668, 8.71], [5.361, 9.602, 11.025], [2.904, 2.196, 11.974], [8.622, 8.436, 7.923], [10.49, 9.963, 10.899], [7.894, 6.95, 9.55], [3.607, 1.263, 9.721], [5.678, 2.595, 15.741], [9.582, 4.357, 9.166], [0.354, 4.46, 6.935], [10.481, 8.352, 11.214], [4.675, 0.869, 5.45], [4.265, 4.461, 6.619], [9.25, 0.191, 11.671], [3.661, 10.243, 6.055], [3.48, 5.826, 10.159], [8.454, 5.859, 7.341], [6.573, 9.264, 14.733], [5.608, 1.663, 7.787], [7.16, 1.922, 11.373], [6.298, 7.531, 7.038], [9.959, 5.039, 20.964], [6.422, 1.483, 24.613], [4.631, 8.49, 21.023], [4.983, 1.482, 23.088], [0.734, 5.016, 19.378], [10.239, 4.977, 23.083], [6.096, 10.231, 22.801], [8.866, 4.976, 24.552], [3.57, 6.737, 22.608], [10.234, 1.481, 23.085], [7.07, 6.25, 14.826], [4.981, 8.483, 23.093], [3.568, 10.235, 22.605], [7.569, 10.23, 24.186], [8.828, 3.222, 22.6], [0.703, 8.519, 19.07], [7.572, 6.73, 24.186], [7.572, 3.227, 24.184], [7.411, 1.256, 20.297], [10.441, 1.659, 17.796], [3.61, 8.487, 24.566], [3.141, 10.118, 17.05], [7.058, 3.192, 18.827], [8.822, 6.732, 22.601], [3.432, 10.166, 20.518], [5.732, 1.583, 18.911], [1.17, 8.482, 24.613], [4.723, 5.03, 20.959], [2.319, 6.732, 24.19], [8.406, 3.213, 20.399], [6.105, 3.23, 22.792], [9.963, 1.6, 20.847], [4.535, 10.055, 18.832], [3.266, 3.253, 20.526], [0.855, 3.229, 22.793], [6.427, 4.978, 24.613], [6.733, 0.648, 15.484], [9.191, 5.012, 16.541], [1.987, 4.353, 13.238], [2.321, 3.23, 24.187], [6.146, 5.16, 16.99], [4.836, 6.728, 18.927], [0.848, 6.732, 22.8], [9.902, 8.403, 20.995], [0.846, 10.233, 22.799], [8.618, 6.725, 20.442], [2.317, 10.233, 24.189], [8.862, 8.482, 24.556], [4.585, 3.394, 19.038], [3.53, 6.757, 20.473], [3.612, 1.482, 24.562], [3.577, 3.228, 22.604], [5.959, 4.954, 19.203], [6.097, 6.733, 22.802], [1.175, 4.979, 24.613], [10.233, 8.482, 23.086], [4.988, 4.979, 23.089], [7.544, 6.266, 18.734], [7.392, 4.933, 20.761], [10.005, 10.131, 19.147], [8.818, 10.232, 22.599], [2.206, 1.444, 20.848], [9.609, 3.771, 18.83], [6.422, 8.481, 24.616], [2.206, 5.072, 20.751], [2.009, 10.471, 18.882], [1.169, 1.485, 24.614], [4.724, 1.422, 20.794], [8.576, 10.128, 20.541], [2.21, 6.234, 18.462], [3.615, 4.981, 24.558], [8.862, 1.476, 24.558], [1.794, 0.614, 15.866], [4.372, 6.125, 13.487], [5.504, 4.695, 14.829], [1.793, 6.964, 12.422], [1.729, 8.56, 17.332], [7.619, 8.005, 16.898], [7.465, 8.567, 20.055], [3.872, 1.595, 17.499], [4.556, 0.364, 15.492], [4.226, 8.309, 16.762], [10.148, 6.781, 19.002], [2.183, 8.374, 20.384], [0.789, 1.382, 19.411], [3.596, 5.433, 15.843], [0.611, 3.138, 15.839], [8.276, 2.083, 16.114], [7.704, 6.187, 16.714], [9.529, 3.098, 16.862], [6.08, 8.559, 18.32], [1.652, 3.165, 19.136], [7.351, 7.886, 13.712], [6.74, 9.777, 11.907], [2.943, 6.918, 16.787], [2.622, 6.034, 13.807], [6.628, 0.298, 17.554], [9.039, 8.124, 13.827]]}, "structure_after_r2SCAN": {"cell_angstrom": [10.5, 10.5, 30.0], "elements": "Si O O Si Si Si Si O O Si Si O Si O O O O O O Si O O Si O O O O Si O Si O Si O O O O O O Si O O O Si O Si O Si Si O Si O Si Si O O Si O O O O O O O Si O Si O O O O O O O O O Hf Hf Hf O O O Hf O Hf O Hf O Hf Hf Hf O O O Hf O O Hf Hf O O Hf Hf O O O Hf O O Hf O O Hf O O O O O Hf Hf O O Hf O O Hf O O Hf Hf O O O O O O O O O O O Hf O O O O O Lu O O O O O O O O O Nb O O O Nb Nb Lu O Nb O Nb Nb O O", "tags": "00011000001101010111011001100101111101110100111110001101111001001010101012121222221222212211211211212121112211121121212211221222211121121121112211111111111111111111111111", "positions_angstrom": [[0.76, 0.581, 6.078], [4.452, 4.374, 8.243], [8.65, 3.185, 6.967], [4.029, 1.566, 15.828], [0.654, 4.155, 9.792], [4.683, 7.5, 6.777], [5.706, 1.906, 6.17], [0.191, 9.733, 6.784], [2.17, 0.05, 5.425], [8.631, 1.666, 6.377], [7.179, 6.024, 10.666], [5.906, 5.793, 9.69], [9.533, 9.768, 7.927], [1.809, 6.476, 15.385], [4.379, 6.017, 6.164], [0.578, 3.136, 11.065], [1.183, 1.844, 7.003], [1.481, 0.055, 11.158], [0.785, 1.695, 13.474], [7.75, 0.506, 12.164], [5.341, 3.475, 5.905], [5.706, 10.212, 9.54], [6.576, 3.332, 11.645], [3.704, 10.429, 7.68], [3.813, 7.754, 8.133], [4.132, 10.297, 11.76], [0.843, 5.691, 10.351], [9.352, 4.511, 7.57], [2.787, 3.875, 6.267], [1.416, 2.758, 12.406], [4.206, 8.718, 5.786], [1.371, 1.642, 15.0], [10.239, 10.05, 9.327], [6.217, 3.54, 13.172], [7.593, 0.733, 13.738], [6.976, 6.839, 12.05], [7.197, 1.58, 5.627], [4.813, 8.069, 10.645], [4.717, 4.728, 9.76], [7.606, 4.508, 11.107], [8.646, 0.603, 7.62], [5.193, 3.522, 10.715], [1.56, 3.396, 7.214], [2.054, 3.38, 8.759], [3.681, 7.357, 9.717], [2.868, 2.342, 15.02], [1.134, 7.172, 10.97], [2.968, 0.756, 11.131], [2.218, 7.944, 10.058], [7.62, 7.162, 7.926], [9.89, 1.242, 5.384], [4.726, 0.668, 8.71], [5.366, 9.551, 10.986], [2.835, 2.119, 11.996], [8.622, 8.436, 7.923], [10.494, 9.886, 10.896], [7.904, 6.95, 9.565], [3.611, 1.253, 9.734], [5.453, 2.269, 15.622], [9.582, 4.357, 9.166], [0.354, 4.46, 6.935], [10.466, 8.269, 11.185], [4.675, 0.869, 5.45], [4.265, 4.461, 6.619], [9.273, 0.095, 11.714], [3.661, 10.243, 6.055], [3.532, 5.779, 10.18], [8.454, 5.859, 7.341], [6.507, 8.976, 14.714], [5.608, 1.663, 7.787], [7.219, 1.839, 11.369], [6.298, 7.531, 7.038], [9.623, 4.664, 20.93], [6.067, 1.103, 24.564], [4.287, 8.076, 20.969], [4.629, 1.102, 23.038], [0.384, 4.627, 19.375], [9.885, 4.597, 23.034], [5.741, 9.851, 22.751], [8.512, 4.596, 24.502], [3.216, 6.357, 22.558], [9.879, 1.101, 23.035], [7.031, 5.975, 14.919], [4.627, 8.103, 23.044], [3.214, 9.855, 22.556], [7.214, 9.85, 24.136], [8.474, 2.842, 22.55], [0.477, 8.052, 18.912], [7.217, 6.349, 24.136], [7.218, 2.846, 24.134], [7.12, 0.862, 20.23], [10.17, 1.294, 17.742], [3.256, 8.107, 24.516], [2.957, 9.745, 16.936], [6.714, 2.812, 18.826], [8.467, 6.352, 22.551], [3.154, 9.777, 20.444], [5.419, 1.196, 18.861], [0.815, 8.102, 24.563], [4.411, 4.699, 20.888], [1.964, 6.352, 24.14], [8.079, 2.826, 20.35], [5.75, 2.85, 22.743], [9.658, 1.203, 20.792], [4.336, 9.691, 18.803], [2.938, 2.873, 20.468], [0.501, 2.849, 22.743], [6.073, 4.598, 24.564], [6.556, 0.369, 15.409], [9.196, 4.739, 16.598], [1.631, 4.157, 13.221], [1.966, 2.849, 24.137], [6.219, 4.709, 16.98], [4.358, 6.311, 18.755], [0.494, 6.351, 22.75], [9.563, 8.022, 20.961], [0.492, 9.852, 22.75], [8.26, 6.426, 20.396], [1.962, 9.853, 24.14], [8.508, 8.101, 24.506], [4.258, 3.023, 18.996], [3.164, 6.365, 20.429], [3.257, 1.102, 24.512], [3.223, 2.848, 22.554], [5.663, 4.581, 19.101], [5.742, 6.352, 22.752], [0.821, 4.599, 24.563], [9.878, 8.102, 23.036], [4.634, 4.599, 23.039], [7.065, 6.134, 18.726], [7.087, 4.589, 20.634], [9.83, 9.716, 19.104], [8.464, 9.852, 22.549], [1.886, 1.044, 20.806], [9.28, 3.375, 18.796], [6.068, 8.101, 24.566], [1.868, 4.672, 20.745], [1.828, 10.164, 18.759], [0.815, 1.105, 24.564], [4.408, 1.054, 20.749], [8.349, 9.783, 20.484], [1.798, 5.965, 18.563], [3.261, 4.6, 24.508], [8.508, 1.096, 24.509], [1.607, 0.223, 15.734], [4.164, 5.704, 13.673], [5.456, 4.393, 14.882], [1.779, 6.966, 12.46], [1.622, 8.179, 17.288], [7.676, 7.723, 16.901], [7.16, 8.293, 20.02], [3.683, 1.228, 17.39], [4.374, 0.022, 15.372], [4.129, 7.981, 16.703], [9.748, 6.399, 18.935], [1.844, 8.045, 20.324], [0.52, 0.951, 19.345], [3.71, 4.99, 16.303], [0.388, 2.71, 15.753], [8.01, 1.838, 16.112], [7.7, 5.898, 16.788], [9.342, 2.771, 16.816], [5.941, 8.277, 18.167], [1.334, 2.794, 19.11], [7.358, 7.579, 13.788], [6.756, 9.694, 11.821], [2.966, 6.464, 17.008], [2.38, 5.785, 13.755], [6.4, -0.064, 17.476], [9.041, 7.828, 13.911]]}, "run_times": ["melt and quench of 2 cells with the learned potential PET-MAD, 64 runs (170 atoms): 2,197 to 5,024 s each on 4 vCPUs (AMD EPYC, Intel Xeon).", "r²SCAN relaxation, 128 runs (170 atoms): 110 to 1,292 s each on 16 vCPUs (AMD EPYC, Intel Xeon).", "HSE06 single point, 4 runs (170 atoms): 473 to 808 s each on 16 vCPUs (AMD EPYC, Intel Xeon)."]}